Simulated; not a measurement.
{"series": "Knocking the modifier's own atom off bare Al(110), along the normal (1 in the cell, or 1.1 per nm²)", "what_changes": "the modifier, and with it the site", "about": "These values are gathered from the members' own records, and the series may have further members that aren't given here. A pair of members is compared in the methods that have both. The methods disagree on it if two put it in opposite orders, each by more than any stated margin, and it's otherwise too close to tell if one is within that margin. Signs are counted likewise. A percentage is null where the mean size is within the margin. Agreement between methods doesn't show that they're right.", "quantities": [{"quantity": "the least kick that takes it off, in eV", "methods_and_checks": ["Molecular dynamics in r²SCAN in VASP, on few k-points, with each threshold found to within 3%. Where surfaces are compared, each has one site, chosen for its few bonds to the host, and beside a foreign atom if any is. It needn't be the easiest site. A group's atoms all get the same velocity, and the threshold for a recoil of just one of them could be quite different. A sample was searched again in other functionals. Three thresholds in r²SCAN were checked against electron-beam damage. A threshold's largest part is the energy to free an atom, which was checked by 24 elements' cohesive energies, without zero-point or spin–orbit terms. In r²SCAN those are a mean of 0.36 eV (6%) off, and the differences between elements 0.51 eV (25%), of which 94% have the right sign. The three thresholds meet the marks that were set beforehand, but those differences miss theirs, of 20%, so a comparison between elemental solids is rough."], "members": [{"member": "added Br: Br from atom 64, with 1 bond to Al", "note": "BrAl leaves.", "r²SCAN": 3.24}, {"member": "added Cl: Cl from atom 64, with 1 bond to Al", "note": "Its own record lists doubts.", "r²SCAN": 4.84}, {"member": "added F: F from atom 64, with 1 bond to Al", "note": "Its own record lists doubts.", "r²SCAN": 6.57}, {"member": "added O: O from atom 64, with 3 bonds to Al", "r²SCAN": 8.84}]}, {"quantity": "the frozen removal energy, in eV", "methods_and_checks": ["In VASP, on few k-points. The energy to take the kicked atoms far away with every atom frozen, theirs and the slab's, as single points on the r²SCAN structure. The slab and the free atoms are each neutral, and each the lowest that a few starting spins led to. The other methods start from r²SCAN's electronic states, and only rVV10 has long-range dispersion. Nothing relaxes, so it's more than a desorption energy. It can't be measured."], "members": [{"member": "added Br: Br from atom 64, with 1 bond to Al", "r²SCAN": 3.37, "r²SCAN+rVV10": 3.47, "PBEsol": 3.45, "RPBE": 3.0}, {"member": "added Cl: Cl from atom 64, with 1 bond to Al", "note": "Its own record lists doubts.", "r²SCAN": 3.83, "r²SCAN+rVV10": 3.91, "PBEsol": 3.97, "RPBE": 3.54}, {"member": "added F: F from atom 64, with 1 bond to Al", "note": "Its own record lists doubts.", "r²SCAN": 5.51, "r²SCAN+rVV10": 5.54, "PBEsol": 5.74, "RPBE": 5.24}, {"member": "added O: O from atom 64, with 3 bonds to Al", "r²SCAN": 7.09, "r²SCAN+rVV10": 7.17, "PBEsol": 7.5, "RPBE": 6.57}], "agreement": {"margin": 0.1, "all methods": {"on_each_member's_sign": {"agree": 4, "disagree": 0}, "on_each_pair's_order": {"agree": 6, "disagree": 0}}, "r²SCAN+rVV10 against r²SCAN": {"on_each_member's_sign": {"agree": 4, "disagree": 0}, "on_each_pair's_order": {"agree": 6, "disagree": 0}, "mean_difference": 0.0725, "mean_absolute_difference_as_percent_of_the_mean_size": 1.5, "mean_absolute_difference_in_changes_between_members_as_percent_of_their_mean_size": 1.6}, "PBEsol against r²SCAN": {"on_each_member's_sign": {"agree": 4, "disagree": 0}, "on_each_pair's_order": {"agree": 6, "disagree": 0}, "mean_difference": 0.215, "mean_absolute_difference_as_percent_of_the_mean_size": 4.3, "mean_absolute_difference_in_changes_between_members_as_percent_of_their_mean_size": 8.4}, "RPBE against r²SCAN": {"on_each_member's_sign": {"agree": 4, "disagree": 0}, "on_each_pair's_order": {"agree": 6, "disagree": 0}, "mean_difference": -0.362, "mean_absolute_difference_as_percent_of_the_mean_size": 7.3, "mean_absolute_difference_in_changes_between_members_as_percent_of_their_mean_size": 6.5}}}]}